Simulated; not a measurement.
{"formula": "RbK2NpF6", "space_group": "P2_1/c", "property": "band gap", "method": {"name": "HSE06, without phonons or spin–orbit coupling", "program": "dft", "known_error": "We have no test on such magnets, and in our tests on four magnetic dioxides of actinides HSE06 missed the measured gap by 0.3 eV on average."}, "notes": ["Spin–orbit coupling, which is left out, splits a partly filled f shell, and may change this gap markedly.", "Coordinates of k are in the reciprocal axes of the conventional cell.", "The remaining notes are on the crystal's structure and ground state.", "A partly filled 5f shell has several states in r²SCAN, and a calculation can end in one that is up to 0.1 eV per atom above the lowest, with another gap and another ranking of the magnetic orders.", "The ground state's moments on neptunium are the spins alone, without the orbital moments that spin–orbit coupling brings. The real moments on neptunium, and their order, may be quite different, or they may vanish.", "r²SCAN puts the filled 5f levels of neptunium too high and the empty ones too low, so the real gap may be much wider than r²SCAN's, as it was by 1.5 to 2 eV in our tests of three dioxides.", "r²SCAN can choose the wrong magnetic order, or give one to a crystal that really has none."], "caution": "The crystal's structure or ground state is in some doubt; see the notes after the results.", "structure": {"cell": {"a": 6.578, "b": 6.828, "c": 11.175, "beta": 124.19}, "sites": [["Rb", "2a", 0, 0, 0], ["K", "4e", 0.2144, 0.0419, 0.7236], ["Np", "2d", 0.5, 0, 0.5], ["F", "4e", 0.1663, 0.158, 0.4704], ["F", "4e", 0.226, 0.7386, 0.3944], ["F", "4e", 0.4162, 0.1068, 0.2798]], "relaxed_in": "r²SCAN", "starting_structure": "a calculated one from the Alexandria database"}, "values": {"band_gap_eV": 2.4, "gap_type": "direct", "valence_top_at": "Γ", "conduction_bottom_at": "Γ", "least_direct_gap_eV": 2.4, "band_gap_with_spin_orbit_eV": null}, "ground_state": {"method": "r²SCAN", "program": "dft", "energy_above_hull_meV_per_atom": 66, "band_gap_eV": 1.05, "band_gap_with_spin_orbit_eV": 0.72, "magnetic_order": "ferromagnetic", "kind_of_order_is_decided_in_this_method": false}, "notes_on_the_results": {"notes": ["Both edges belong to the majority spin.", "The valence bands are as high at the zone-boundary point k = (0.5, 0, 0), to within 0.01 eV.", "HSE06 with spin–orbit coupling isn't set up here for magnets. The change that the coupling makes in r²SCAN would leave a gap of 2.07 eV, but what it does to this partly filled shell there needn't hold in HSE06.", "The remaining notes are on the crystal's structure and ground state.", "The magnetic order is undecided, since the lowest states are too close to rank with confidence.", "The gap depends on the order: in r²SCAN and on the same k-points, another state, with opposed spins and no net moment, has a gap that is 0.05 eV wider."]}, "run_times": {"this_property": ["HSE06 single point with band energies (20 atoms, 24 k-points, bands at 6 k-points, spin-polarised): 22 min on 16 vCPUs (AMD EPYC).", "PBEsol+U single point, 2 runs (20 atoms, 8 k-points, spin-polarised): 18 to 50 s each on 4 vCPUs (Intel Xeon).", "PBEsol+U search for the lowest filling of the orbitals (20 atoms, 8 k-points, spin-polarised, light settings): 2.0 min on 4 vCPUs (Intel Xeon).", "HSE06 single point with band energies, with its SCF unconverged, 2 runs (20 atoms, 24 k-points, bands at 6 k-points, spin-polarised): 4.2 to 9.8 min each on 16 vCPUs (Intel Xeon).", "Together these used 9.9 vCPU-hours."]}}